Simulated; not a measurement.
{"formula": "K3YV2O8", "space_group": "P-3m1", "property": "elastic stiffness", "method": {"name": "r²SCAN, from the stresses under small strains with the atoms relaxed, at 0 K", "program": "dft", "known_error": "In our tests of r²SCAN on semiconductors and insulators without moments, the bulk modulus was typically 6% from the measured one (167 crystals), and the shear modulus 4%, mostly too high (57)."}, "notes": ["The remaining notes are on the crystal's structure and ground state.", "A real form can lie above another if it is made at high pressure or temperature. DFT can also misrank two forms, as r²SCAN puts rutile above anatase, and hcp Co above bcc.", "In a chromate or an alkali metal's vanadate, the gap in r²SCAN can be too wide, as four were by 15 to 23% in our tests."], "caution": "Some of these results are doubtful; see the notes after them.", "values": {"bulk_modulus_GPa": null, "shear_modulus_GPa": null, "young_modulus_GPa": null, "poisson_ratio": null, "elastically_stable": null, "elastic_constants_GPa": null, "density_g_per_cm3": 3.17}, "structure": {"cell": {"a": 5.919, "c": 7.523}, "sites": [["K", "1a", 0, 0, 0], ["K", "2d", "1/3", "2/3", 0.3178], ["Y", "1b", 0, 0, 0.5], ["V", "2d", "1/3", "2/3", 0.7608], ["O", "2d", "1/3", "2/3", 0.9794], ["O", "6i", 0.1751, 0.8249, 0.679]], "relaxed_in": "r²SCAN", "starting_structure": "a measured one from the Crystallography Open Database"}, "ground_state": {"method": "r²SCAN", "program": "dft", "energy_above_hull_meV_per_atom": 6, "magnetic_order": "none"}, "notes_on_the_results": {"notes": ["A strain of about 1% moves atoms by up to 0.19 Å, too far for the stresses to be taken as linear in it, so there are no reliable elastic constants. The crystal is very soft along that motion, or unstable. Atoms of the site O2, counting that element's sites in the structure's order, move furthest, one of them roughly along [011], under the strain ε₃ = +1%, ε₄ = +0.8%, ε₅ = −1.3% (x along a and y in the plane of a and b).", "A linear fit to the stresses all the same gives, in GPa, C₁₁ = 116, C₁₂ = 31.5, C₁₃ = 20.9, C₃₃ = 70.2, C₄₄ = 12.3, C₁₄ = −4.1 (atoms relaxed under strains of about 1%, x along a and y in the plane of a and b). Hill's mean of those gives a bulk modulus of 48.1 GPa and a shear modulus of 24.3 GPa. These numbers may be far off, and don't count as results.", "The remaining notes are on the crystal's structure and ground state.", "The crystal lies 6 meV per atom above another structure of this formula, one built by analogy with a form of K₃NdV₂O₈, in space group P2_1/m."]}, "run_times": {"this_property": ["r²SCAN relaxation in a fixed cell for the elastic constants, 4 runs (14 atoms, 100 k-points): from 14 s (5 steps) to 19 s (7 steps) on 16 vCPUs (AMD EPYC), summing to 66 s."]}}